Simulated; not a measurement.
{"material": "amorphous SiO₂/largely crystalline HfO₂ with an oxide layer of 50% V and 50% W", "family": "dipole layers between amorphous silica and largely crystalline hafnia", "design": {"dopant": "V", "codopant": "W", "share": 50}, "added_cations_1e14_per_cm2": {"V": 3.63, "W": 3.63}, "method": "Learned potentials made this structure. NEP89 quenched the two films, and PET-MAD relaxed them, and then, with every mass set to 25 u, melted the middle of the stack at 5000 K, held it at 3200 K for 4.5 ps, cooled it to 1400 K in 9 ps and then to 100 K, and relaxed it. r²SCAN at 500 eV (PAW, Γ point, dipole correction) then relaxed it for up to 12 steps, towards 0.12 eV/Å. Atoms tagged 0 stayed where the potentials put them, and those tagged 2 moved as one body. The undoped stacks' and crystalline oxides' values were calculated beforehand in the DFT code, with the same PAW files. A threshold shift is the vacuum step of a blank, which is the same stack with a layer of HfO₂, less this stack's. Each film's order is measured by the strongest Bragg peak of its outermost 12 cations, which is 1 in a perfect crystal. With only that many atoms, even a glass has a sizeable peak by chance. They are mostly atoms that are held during the melt, so either film can be less ordered nearer the layer. A cell counts only if a chain of bonds to oxygen joins the silica to the hafnia. By our own rule, a bond is within 1.25 times the sum of two covalent radii, or 3.1 Å for Ag, Cd, Hg, Tl, Pb, Bi and Po. This test wasn't applied to the blank's cells, or to those of the check against measurements.", "check_against_measurements": "This method missed its check: for six elements, differences between mean shifts were 0.32 V off, where 0.25 was allowed and predicting no change gives 0.44. That supports a large change's direction, and not its size. The other quantities are unchecked. No measured shift was compared for V. No measured shift was compared for W.", "limits": "There is no silicon channel, gate metal or fixed charge, and the layer was put at the interface by hand. The potentials have no explicit long-range electrostatics. PET-MAD's energies favour large dipoles more than r²SCAN's do, so it probably exaggerates differences between layers. The slab's free faces can set its gap. The melt's height is fixed by an assumed volume for each oxide, which the added thickness mostly repeats.", "zero_of_the_shifts": "The blank only adds HfO₂ to HfO₂, which should shift nothing, yet its vacuum step lies 0.26 ± 0.05 V from that of the stack with no layer, for an unknown cause. So the zero of these shifts is unsure by about that much, and those from the blank were mostly more negative than the measured ones. This layer's mean shift is negative from the blank and positive from the stack with no layer, so the calculation doesn't show which way it moves a threshold.", "threshold_shift_of_all_cells_V": {"mean": -0.227, "standard_error": 0.069, "cells": 107, "mean_from_the_stack_with_no_layer": 0.031}, "r2SCAN": {"vacuum_step_hafnia_less_silica_eV": -1.615, "slab_gap_eV": 2.553, "highest_filled_state_shares": {"O": 0.95, "Si": 0.0, "Hf": 0.03, "W": 0.01, "V": 0.01}, "lowest_empty_state_shares": {"O": 0.23, "Si": 0.0, "Hf": 0.01, "W": 0.03, "V": 0.73}, "threshold_shift_V": 0.444, "largest_force_left_eV_per_angstrom": 1.367, "dopants": {"V": {"effective_coordination_number": 3.95, "oxygen_bond_angstrom": 1.716, "share_of_its_oxygens_on_Si": 0.12, "share_of_its_oxygens_on_Hf": 0.38}, "W": {"effective_coordination_number": 4.36, "oxygen_bond_angstrom": 1.832, "share_of_its_oxygens_on_Si": 0.11, "share_of_its_oxygens_on_Hf": 0.39}}, "strongest_Bragg_peak_of_the_outermost": {"Hf": 1.0, "Si": 0.69}, "fewest_bonds_to_cut_to_part_the_films": 4, "Si_O_Si_bridges": 46, "oxygens_on_one_Si": 4, "O_O_bonds": 0}, "structure_from_the_learned_potentials": {"cell_angstrom": [10.5, 10.5, 30.0], "elements": "O O O O O Si Si O O O O O O O Si O O Si O O O Si Si Si Si O O Si O O O Si O Si O O O O O O O Si O O O Si O Si O O Si Si O O Si O Si O O Si Si O O O Si O Si O O Si O Si Hf Hf Hf Hf Hf O O O O Hf O O Hf O Hf Hf Hf O O O O Hf O Hf O O O O O O O O O O O O O O O Hf Hf O Hf O Hf O O O Hf O Hf O O O O Hf O Hf O Hf Hf Hf O O O O O O O O O Hf W O O O O O O O V O O W V O O O O O O O O V W V O O O O O W", "tags": "111011110011111000011110100010110000011011011000010000010010110001100001212121212122212122111222111222212211211212212212111122111111212212212211111111111111111111111111111111", "positions_angstrom": [[3.414, 8.298, 12.56], [2.462, 7.57, 10.209], [2.265, 4.423, 9.768], [6.349, 4.383, 5.557], [7.068, 8.931, 9.151], [3.221, 7.032, 11.53], [2.009, 4.532, 12.883], [4.732, 6.523, 11.228], [3.03, 7.819, 5.91], [0.044, 4.913, 8.288], [10.185, 0.323, 9.739], [8.276, 3.495, 12.104], [8.531, 9.799, 11.477], [6.749, 4.878, 10.835], [2.108, 0.482, 11.269], [4.617, 9.996, 6.078], [5.6, 1.878, 5.564], [1.66, 4.864, 8.344], [2.139, 3.711, 7.312], [2.205, 6.023, 12.25], [7.339, 7.427, 11.21], [7.665, 3.579, 10.611], [2.482, 8.833, 9.201], [7.954, 4.515, 5.822], [6.232, 6.358, 10.625], [3.749, 8.804, 8.258], [10.024, 2.492, 7.243], [2.183, 3.877, 5.691], [6.652, 2.559, 9.839], [4.959, 3.397, 7.637], [5.72, 7.643, 18.796], [9.638, 3.016, 12.83], [3.728, 3.622, 5.261], [8.817, 10.15, 5.958], [9.662, 0.844, 5.226], [1.021, 2.878, 5.096], [1.15, 9.013, 8.256], [5.398, 9.78, 14.005], [6.209, 6.494, 9.015], [2.187, 6.271, 7.749], [0.499, 3.936, 12.655], [2.848, 3.122, 10.558], [5.723, 0.973, 8.036], [9.511, 8.333, 9.636], [2.752, 10.151, 10.073], [6.803, 7.678, 8.108], [1.872, 5.429, 5.282], [10.202, 9.527, 8.74], [5.679, 7.827, 6.94], [0.853, 10.14, 11.887], [5.149, 3.364, 6.009], [10.038, 2.383, 5.615], [9.385, 9.998, 7.459], [8.171, 4.303, 7.437], [5.798, 0.552, 6.454], [4.11, 2.431, 9.841], [9.48, 3.697, 8.185], [8.848, 3.365, 5.075], [9.316, 2.887, 14.395], [4.233, 8.568, 6.744], [8.09, 8.631, 10.414], [9.016, 3.432, 9.698], [7.244, 10.468, 6.074], [8.555, 5.945, 5.305], [9.135, 7.288, 6.024], [1.731, 1.95, 10.713], [5.384, 2.356, 8.84], [8.223, 7.359, 7.383], [0.26, 7.228, 6.202], [1.817, 6.752, 6.238], [8.934, 8.699, 5.223], [9.895, 0.2, 11.35], [0.886, 1.323, 24.488], [4.977, 4.952, 20.873], [3.48, 3.073, 23.404], [10.092, 8.399, 20.745], [8.728, 6.573, 23.38], [4.035, 3.053, 21.185], [2.364, 4.822, 23.108], [6.901, 1.597, 20.122], [7.609, 4.824, 23.096], [2.584, 3.067, 19.482], [4.851, 3.077, 24.877], [7.293, 10.067, 24.914], [6.145, 1.321, 24.5], [8.931, 10.185, 21.194], [3.481, 6.575, 23.401], [7.905, 3.123, 19.118], [8.726, 10.073, 23.379], [2.037, 3.07, 24.925], [6.614, 4.462, 19.888], [0.281, 9.419, 19.057], [5.454, 4.334, 15.905], [6.146, 4.823, 24.497], [10.095, 3.072, 24.855], [0.89, 4.82, 24.49], [3.198, 2.941, 17.461], [4.719, 6.471, 14.898], [9.031, 4.919, 19.245], [4.89, 1.329, 22.918], [4.891, 8.323, 22.917], [7.294, 6.573, 24.911], [2.036, 6.573, 24.917], [3.756, 10.02, 21.321], [7.61, 8.322, 23.093], [10.137, 1.326, 22.899], [0.203, 1.732, 16.632], [9.053, 3.09, 21.11], [10.138, 8.327, 22.9], [3.772, 4.828, 19.3], [2.158, 7.419, 15.132], [6.147, 8.32, 24.495], [7.58, 6.402, 19.54], [7.294, 3.074, 24.913], [0.889, 8.324, 24.488], [3.633, 6.512, 21.254], [3.479, 10.076, 23.4], [4.85, 10.076, 24.872], [1.04, 10.145, 21.213], [2.035, 10.074, 24.921], [2.349, 10.138, 19.678], [8.996, 6.537, 21.247], [5.113, 1.099, 20.84], [6.184, 10.149, 17.933], [10.096, 6.574, 24.855], [4.85, 6.574, 24.877], [1.272, 4.657, 19.125], [4.86, 8.212, 20.744], [8.418, 8.274, 19.456], [2.404, 6.387, 19.052], [0.885, 6.812, 20.391], [10.407, 4.853, 20.69], [8.727, 3.074, 23.38], [10.411, 1.408, 20.832], [2.362, 1.325, 23.105], [10.138, 4.821, 22.902], [3.289, 0.654, 12.404], [2.365, 8.327, 23.107], [4.888, 4.828, 22.917], [9.23, 1.327, 19.084], [10.094, 10.079, 24.854], [7.609, 1.322, 23.102], [6.208, 6.666, 21.033], [7.746, 10.268, 19.352], [6.426, 6.028, 15.854], [3.09, 5.789, 16.998], [1.5, 7.611, 17.6], [9.783, 1.547, 12.176], [3.211, 8.306, 19.483], [3.705, 1.203, 19.442], [1.166, 1.384, 19.124], [6.151, 9.781, 20.611], [9.783, 3.203, 16.081], [8.826, 10.148, 17.446], [7.63, 5.753, 14.696], [3.759, 9.782, 13.569], [3.104, 6.036, 15.372], [7.163, 5.802, 17.492], [3.972, 8.699, 16.873], [0.286, 9.447, 16.139], [6.09, 2.564, 17.964], [8.47, 3.2, 17.159], [2.703, 9.89, 14.949], [2.039, 10.213, 17.546], [0.139, 4.524, 16.233], [5.537, 8.686, 17.381], [4.843, 2.819, 16.739], [1.83, 8.778, 16.449], [3.102, 3.63, 12.072], [2.454, 4.641, 14.438], [6.499, 7.906, 16.134], [1.157, 3.064, 21.041], [4.82, 1.548, 15.591], [0.004, 0.227, 17.668]]}, "structure_after_r2SCAN": {"cell_angstrom": [10.5, 10.5, 30.0], "elements": "O O O O O Si Si O O O O O O O Si O O Si O O O Si Si Si Si O O Si O O O Si O Si O O O O O O O Si O O O Si O Si O O Si Si O O Si O Si O O Si Si O O O Si O Si O O Si O Si Hf Hf Hf Hf Hf O O O O Hf O O Hf O Hf Hf Hf O O O O Hf O Hf O O O O O O O O O O O O O O O Hf Hf O Hf O Hf O O O Hf O Hf O O O O Hf O Hf O Hf Hf Hf O O O O O O O O O Hf W O O O O O O O V O O W V O O O O O O O O V W V O O O O O W", "tags": "111011110011111000011110100010110000011011011000010000010010110001100001212121212122212122111222111222212211211212212212111122111111212212212211111111111111111111111111111111", "positions_angstrom": [[3.331, 8.354, 12.631], [2.459, 7.534, 10.24], [2.218, 4.345, 9.765], [6.349, 4.383, 5.557], [7.071, 8.937, 9.141], [3.198, 7.076, 11.622], [1.904, 4.458, 12.796], [4.719, 6.577, 11.281], [3.03, 7.819, 5.91], [0.044, 4.913, 8.288], [10.182, 0.32, 9.73], [8.192, 3.413, 12.098], [8.529, 9.786, 11.468], [6.732, 4.894, 10.847], [2.156, 0.376, 11.389], [4.617, 9.996, 6.078], [5.6, 1.878, 5.564], [1.66, 4.864, 8.344], [2.139, 3.711, 7.312], [2.232, 5.99, 12.343], [7.332, 7.43, 11.203], [7.635, 3.59, 10.597], [2.487, 8.809, 9.227], [7.954, 4.515, 5.822], [6.201, 6.376, 10.643], [3.749, 8.804, 8.258], [10.024, 2.492, 7.243], [2.183, 3.877, 5.691], [6.63, 2.577, 9.824], [4.959, 3.397, 7.637], [5.209, 6.985, 18.784], [9.582, 2.969, 12.781], [3.728, 3.622, 5.261], [8.817, 10.15, 5.958], [9.662, 0.844, 5.226], [1.021, 2.878, 5.096], [1.15, 9.013, 8.256], [5.174, 9.246, 14.485], [6.184, 6.514, 9.029], [2.187, 6.271, 7.749], [0.376, 3.949, 12.499], [2.818, 3.04, 10.544], [5.723, 0.973, 8.036], [9.51, 8.327, 9.63], [2.802, 10.077, 10.164], [6.803, 7.678, 8.108], [1.872, 5.429, 5.282], [10.202, 9.527, 8.74], [5.679, 7.827, 6.94], [0.824, 10.058, 11.888], [5.149, 3.364, 6.009], [10.038, 2.383, 5.615], [9.385, 9.998, 7.459], [8.171, 4.303, 7.437], [5.798, 0.552, 6.454], [4.095, 2.39, 9.825], [9.48, 3.697, 8.185], [8.848, 3.365, 5.075], [9.306, 2.778, 14.356], [4.233, 8.568, 6.744], [8.087, 8.626, 10.405], [9.0, 3.441, 9.7], [7.244, 10.468, 6.074], [8.555, 5.945, 5.305], [9.135, 7.288, 6.024], [1.768, 1.828, 10.77], [5.37, 2.35, 8.832], [8.223, 7.359, 7.383], [0.26, 7.228, 6.202], [1.817, 6.752, 6.238], [8.934, 8.699, 5.223], [9.905, 0.167, 11.336], [0.311, 0.662, 24.435], [4.413, 4.279, 20.822], [2.906, 2.412, 23.35], [9.536, 7.747, 20.683], [8.154, 5.912, 23.327], [3.455, 2.394, 21.142], [1.789, 4.161, 23.055], [6.268, 0.976, 19.952], [7.034, 4.163, 23.042], [2.022, 2.411, 19.438], [4.276, 2.416, 24.824], [6.719, 9.407, 24.86], [5.571, 0.661, 24.446], [8.353, 9.549, 21.126], [2.907, 5.914, 23.347], [7.34, 2.478, 18.952], [8.152, 9.412, 23.326], [1.463, 2.41, 24.871], [6.038, 3.757, 19.839], [-0.282, 8.779, 18.965], [4.848, 3.699, 15.76], [5.571, 4.162, 24.444], [9.521, 2.412, 24.802], [0.315, 4.16, 24.437], [2.792, 2.292, 17.373], [4.388, 5.987, 14.864], [8.472, 4.246, 19.194], [4.316, 0.668, 22.865], [4.316, 7.662, 22.863], [6.72, 5.912, 24.858], [1.462, 5.913, 24.864], [3.19, 9.365, 21.267], [7.035, 7.662, 23.039], [9.563, 0.666, 22.845], [-0.299, 1.084, 16.565], [8.491, 2.435, 21.065], [9.564, 7.666, 22.847], [3.214, 4.15, 19.257], [1.729, 6.888, 15.09], [5.572, 7.66, 24.442], [7.016, 5.736, 19.524], [6.719, 2.413, 24.86], [0.315, 7.663, 24.435], [3.068, 5.856, 21.181], [2.904, 9.415, 23.346], [4.275, 9.415, 24.818], [0.455, 9.465, 21.149], [1.46, 9.413, 24.868], [1.796, 9.489, 19.634], [8.429, 5.866, 21.195], [4.543, 0.452, 20.792], [5.626, 9.495, 17.89], [9.522, 5.913, 24.801], [4.275, 5.914, 24.823], [0.733, 4.023, 19.121], [4.313, 7.562, 20.701], [7.861, 7.616, 19.411], [1.873, 5.744, 19.019], [0.318, 6.19, 20.329], [9.835, 4.193, 20.647], [8.152, 2.413, 23.327], [9.822, 0.762, 20.77], [1.788, 0.665, 23.052], [9.563, 4.161, 22.849], [3.236, 0.528, 12.606], [1.79, 7.666, 23.054], [4.314, 4.167, 22.864], [8.638, 0.724, 19.026], [9.519, 9.418, 24.8], [7.035, 0.662, 23.049], [5.648, 5.987, 21.008], [7.185, 9.633, 19.314], [5.972, 5.358, 15.847], [2.719, 5.242, 17.0], [1.004, 6.997, 17.546], [9.8, 1.513, 12.154], [2.687, 7.665, 19.429], [3.139, 0.559, 19.399], [0.596, 0.722, 19.063], [5.596, 9.144, 20.575], [9.469, 2.681, 16.103], [8.258, 9.531, 17.388], [7.244, 5.047, 14.775], [3.62, 9.699, 13.922], [2.77, 5.59, 15.387], [6.524, 4.981, 17.527], [3.528, 7.966, 16.806], [-0.216, 8.845, 16.089], [5.572, 1.794, 17.588], [8.026, 2.619, 17.02], [2.257, 9.333, 14.993], [1.599, 9.57, 17.518], [-0.194, 3.917, 16.537], [5.081, 7.998, 17.34], [4.288, 2.1, 16.427], [1.367, 8.185, 16.418], [3.053, 3.588, 12.048], [2.147, 4.274, 14.4], [6.196, 7.201, 16.228], [0.602, 2.393, 20.986], [3.995, 0.962, 15.072], [-0.552, -0.451, 17.563]]}, "notes_on_the_results": {"note": "This is one small cell. Its step scatters from cell to cell by 0.6 to 1.2 V, depending on the layer, so only the mean of many is a prediction. A state's shares are as the DFT code divides it among the atoms, and another division would give other shares. In 26 of the 107 cells in the mean, cutting 3 bonds or fewer would part the two films. The other 81 have a mean shift of −0.27 ± 0.08 V."}, "run_times": ["melt and quench of 2 cells with the learned potential PET-MAD, 64 runs (174 atoms): 2,150 to 5,982 s each on 4 vCPUs (AMD EPYC, Intel Xeon).", "r²SCAN relaxation, 128 runs (174 atoms): 134 to 1,128 s each on 16 vCPUs (AMD EPYC, Intel Xeon).", "HSE06 single point (174 atoms): 727 s on 16 vCPUs (AMD EPYC)."]}